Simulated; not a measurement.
{"formula": "YBiTe3", "space_group": "R3m", "property": "Bader charges", "method": {"name": "r²SCAN+rVV10, with Bader's analysis of the density", "program": "our DFT code", "known_error": "In our tests on over 100 crystals, our DFT code's and VASP's mean charges of an element differed by 0.01 e in the median, and by about 0.3 e at most, in perchlorates, where our DFT code's match a calculation with all the electrons."}, "notes": ["Sites are numbered by element in the order of the structure's list, and are given only where an element's atoms differ by 0.05 e or more.", "A Bader charge is not an oxidation state: in a salt it's usually smaller, and in an alloy it also counts how the atoms share the space.", "Our own script averages the atoms' charges, and gives any maximum of the density on a bond between two like atoms of a non-metal or metalloid to those atoms.", "The values leave out spin–orbit coupling.", "The remaining notes are on the crystal's structure and ground state.", "The ground state's two gaps alone don't show whether spin–orbit coupling has inverted the bands.", "Without spin–orbit coupling, the gap in r²SCAN+rVV10 of a compound of Pb, Bi or Po can be far wider than the real one, as it is in PbTe and Bi₂Te₃.", "With spin–orbit coupling a gap in r²SCAN+rVV10 is usually too narrow, unless the bands are inverted, so it needn't be nearer the real one than the gap without."], "structure": {"cell": {"a": 4.367, "c": 31.336}, "sites": [["Y", "3a", 0, 0, 0], ["Bi", "3a", 0, 0, 0.2024], ["Te", "3a", 0, 0, 0.385], ["Te", "3a", 0, 0, 0.6053], ["Te", "3a", 0, 0, 0.8155]], "relaxed_in": "r²SCAN+rVV10", "starting_structure": "a calculated one from the Materials Project"}, "values": {"mean_charges_e": {"Y": 1.83, "Bi": 0.78, "Te": -0.87}, "charges_of_unlike_sites_e": {"Te1": -1.15, "Te2": -1.1, "Te3": -0.37}, "mean_basin_volumes_Å3": {"Y": 16.6, "Bi": 27.5, "Te": 42.8}}, "ground_state": {"method": "r²SCAN+rVV10", "program": "our DFT code", "energy_above_hull_meV_per_atom": 26, "magnetic_order": "none"}, "run_times": {"this_property": ["Our DFT code, r²SCAN+rVV10 single point with Bader charges (5 atoms, 338 k-points): 19 s on 4 vCPUs (AMD EPYC)."]}}